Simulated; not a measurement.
{"formula": "Li2FeV(P2O7)2", "space_group": "P1", "property": "effective masses", "method": {"name": "r²SCAN+U without spin–orbit coupling or phonons, as the bare bands' conductivity masses, averaged over each edge's carriers at 300 K", "program": "The DFT code and BoltzTraP2 26.3.1"}, "notes": ["A carrier's mass is the harmonic mean over directions.", "The distance to the next band is the least at one k-point, among the states within 0.1 eV of the edge.", "A density-of-states mass is that of one band with both spins which would hold as many carriers.", "The moments are held in their order, which a real crystal may have lost at 300 K. Another order, even of nearly the same energy, can halve or double a heavy mass.", "Values are capped at 50 mₑ. A heavier mass is only rough, and the interpolation's noise can make it far too light.", "These masses can depend strongly on the U, and with the same U two codes differed by a quarter in one of our tests. Real carriers in such a crystal may hop as small polarons, which are left out.", "Coordinates of k are in the reciprocal axes of the conventional cell.", "The remaining notes are on the crystal's structure and ground state.", "In our tests on oxides, the gap in r²SCAN with a U missed measured ones by 0.5 eV on average, and was about as often too wide as too narrow.", "r²SCAN+U can choose the wrong magnetic order, or give one to a crystal that really has none."], "caution": "Some of these results are doubtful; see the notes after them.", "structure": {"cell": {"a": 4.828, "b": 6.983, "c": 8.13, "alpha": 89.52, "beta": 89.78, "gamma": 70.92}, "sites": [["Li", "1a", 0, 0, 0], ["Li", "1a", 0.35, 0.6641, 0.5005], ["Fe", "1a", 0.3926, 0.5977, 0.1403], ["V", "1a", 0.9603, 0.0594, 0.6397], ["P", "1a", 0.3881, 0.2467, 0.4244], ["P", "1a", 0.5777, 0.8072, 0.8207], ["P", "1a", 0.773, 0.8549, 0.3187], ["P", "1a", 0.9683, 0.4143, 0.9258], ["O", "1a", 0.0414, 0.2129, 0.8394], ["O", "1a", 0.1226, 0.1858, 0.4639], ["O", "1a", 0.2367, 0.4716, 0.9643], ["O", "1a", 0.309, 0.4511, 0.3375], ["O", "1a", 0.363, 0.8503, 0.6777], ["O", "1a", 0.4227, 0.8216, 0.9855], ["O", "1a", 0.5666, 0.7312, 0.32], ["O", "1a", 0.5733, 0.2452, 0.576], ["O", "1a", 0.5798, 0.0888, 0.2916], ["O", "1a", 0.7823, 0.4195, 0.0784], ["O", "1a", 0.7752, 0.5766, 0.7934], ["O", "1a", 0.7811, 0.934, 0.8182], ["O", "1a", 0.9294, 0.8401, 0.4826], ["O", "1a", 0.9837, 0.8118, 0.174]], "relaxed_in": "r²SCAN+U (U = 2.5 eV on Fe and 1 eV on V)", "starting_structure": "a calculated one from the Materials Project"}, "values": {"electron_mass_mₑ": 48, "electron_masses_by_direction_mₑ": {"at 2° from a": 18, "at 20° from [1−11]": "over 50", "at 14° from [1−1−1]": "over 50"}, "electron_density_of_states_mass_mₑ": 19, "effective_density_of_conduction_states_at_300_K_per_cm3": 2.1e+21, "conduction_bottom_at": "near k = (0.5, 0.38, −0.24)", "distance_to_the_next_conduction_band_of_its_spin_eV": 0.0, "distance_to_the_conduction_bottom_of_the_other_spin_eV": 1.63, "hole_mass_mₑ": 12, "hole_masses_by_direction_mₑ": {"at 5° from a": 4.9, "at 11° from [1−1−1]": 22, "at 23° from [01−1]": "over 50"}, "hole_density_of_states_mass_mₑ": 6.9, "effective_density_of_valence_states_at_300_K_per_cm3": 4.5e+20, "valence_top_at": "zone-boundary point k = (0.5, 0.5, 0.5)", "distance_to_the_next_valence_band_of_its_spin_eV": 0.17, "distance_to_the_valence_top_of_the_other_spin_eV": 1.61}, "ground_state": {"method": "r²SCAN+U", "program": "dft", "energy_above_hull_meV_per_atom": 0, "magnetic_order": "ferrimagnetic", "kind_of_order_is_decided_in_this_method": false}, "notes_on_the_results": {"notes": ["The conduction band comes within 0.02 eV of its bottom at the zone-boundary point k = (0.5, 0.5, 0.5) too.", "Electrons, whose edge lies at a point near k = (0.5, 0.38, −0.24): 18.0 mₑ at 2° from a, 190 at 20° from [1−11] and 520 at 14° from [1−1−1], with a harmonic mean of 47.9. Their band comes within 0.02 eV of that edge at the zone-boundary point k = (0.5, 0.5, 0.5), where the gap counts as direct. Their density-of-states mass, that of one band with both spins which would hold as many carriers as all their valleys do, is 19.2 mₑ. At the edge's own wavevector, the next band of its spin lies 0.06 eV higher. Among the states within 0.1 eV of the edge, that vertical distance falls to zero. The other spin's edge lies about 1.63 eV higher.", "Holes, whose edge lies at the zone-boundary point k = (0.5, 0.5, 0.5): 4.88 mₑ at 5° from a, 22.4 at 11° from [1−1−1] and 250 at 23° from [01−1], with a harmonic mean of 11.8. Their density-of-states mass, that of one band with both spins which would hold as many carriers as all their valleys do, is 6.87 mₑ. At the edge's own wavevector, the next band of its spin lies 0.32 eV lower. Among the states within 0.1 eV of the edge, that vertical distance falls to about 0.17 eV. The other spin's edge lies about 1.61 eV lower.", "The gap of these bands, 1.39 eV, is well under HSE06's, 2.62, but HSE06 can overstate the gaps of such compounds, so either may be the nearer.", "The interpolation failed our checks on a uniform k-mesh of 216 points, so these masses are from one of 576, with any finer points near the band edges.", "The remaining notes are on the crystal's structure and ground state.", "The magnetic order is undecided, since the lowest states are too close to rank with confidence."], "on_the_method": {"known_error": "We have no test on magnets or on bands as narrow as its electrons' and holes', whose masses depend strongly on the functional and the U, and whose real carriers often hop as small polarons."}}, "run_times": {"this_property": ["r²SCAN+U single point with band energies, 11 runs (22 atoms, 160 k-points, spin-polarised): from 35 s (bands at 1 k-point) to 2.1 min (bands at 320 k-points) on 16 vCPUs, summing to 17 min.", "BoltzTraP2, band interpolation and Boltzmann transport, 2 runs (22 atoms, 6 bands): 4 s (346 irreducible k-points) and 7 s (1,060 irreducible k-points) on 4 vCPUs (Intel Xeon).", "Together these used 4.4 vCPU-hours."]}}